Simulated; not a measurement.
{"material": "an amorphous solid of 80.0% TeO₂, 15.0% Li₂O, 5.0% Nb₂O₅ by moles", "nominal_atomic_percent": {"Li": 9.38, "Nb": 3.12, "O": 62.5, "Te": 25.0}, "how_its_cells_were_made": "The learned potential PET-MAD-S 1.6 cooled 6 melts of about 97 atoms (starting temperature 3300 to 3600 K) at 90 to 98 K/ps, with its pressure corrected to DFT's, to 45% of their starting temperature, and then to 300 K in a few ps. VASP, in r²SCAN+rVV10 without spin, then relaxed each glass's atoms and volume at 0 K. Springs kept the hot anions from pairing. So fast a quench leaves more disorder than a real glass has, and the composition may really crystallise or unmix.", "cell": "Number 4 of 6. One cell's values scatter about the glass's.", "atoms_in_the_cell": {"Li": 9, "Nb": 3, "O": 60, "Te": 24}, "structure": {"method": "A learned potential's quench, last relaxed in r²SCAN+rVV10 by our DFT code.", "cubic_cell_side_angstrom": 11.309, "positions_angstrom": {"Li": [[3.07, 6.97, 2.86], [3.41, 6.86, 5.51], [7.27, 3.28, 1.25], [0.07, 4.39, 6.04], [10.65, 10.29, 5.53], [2.3, 4.51, 4.7], [7.16, 4.41, 6.65], [8.59, 6.54, 5.99], [7.33, 2.71, 3.81]], "Nb": [[3.54, 6.39, 10.57], [0.75, 7.65, 6.0], [6.24, 8.44, 4.82]], "O": [[10.6, 7.24, 6.99], [3.9, 7.1, 1.12], [6.55, 10.04, 6.64], [5.66, 1.83, 10.38], [4.06, 5.07, 5.46], [6.69, 6.07, 5.41], [8.35, 6.66, 10.05], [0.3, 3.16, 2.82], [5.85, 10.01, 4.14], [2.36, 1.49, 3.67], [0.97, 8.18, 2.0], [1.24, 1.03, 7.9], [9.25, 1.15, 1.77], [3.2, 0.48, 11.16], [6.84, 8.2, 8.38], [3.47, 2.79, 9.22], [7.88, 10.66, 9.16], [7.97, 4.26, 2.79], [8.22, 1.17, 4.41], [5.7, 3.83, 7.89], [2.5, 5.12, 2.85], [2.5, 9.99, 8.85], [5.78, 1.06, 7.81], [2.22, 7.49, 10.24], [10.0, 1.94, 9.03], [2.78, 4.84, 0.02], [9.94, 9.89, 1.16], [8.14, 8.44, 5.35], [2.92, 10.12, 2.08], [9.41, 6.48, 4.22], [5.77, 9.11, 1.17], [1.2, 6.0, 5.42], [8.56, 5.41, 7.74], [10.17, 4.47, 10.26], [4.83, 7.99, 6.1], [7.34, 11.2, 0.42], [3.84, 5.6, 8.79], [6.64, 4.42, 10.46], [1.46, 3.09, 5.81], [11.08, 4.44, 7.94], [11.18, 8.64, 4.54], [11.05, 2.13, 0.13], [8.19, 2.42, 11.05], [5.24, 10.33, 10.01], [3.9, 10.52, 6.56], [2.47, 7.83, 7.04], [0.69, 9.8, 6.71], [7.32, 7.86, 3.06], [2.45, 8.28, 4.28], [6.6, 1.74, 2.34], [5.48, 7.08, 10.4], [4.98, 7.4, 3.44], [1.03, 10.06, 0.03], [3.8, 1.8, 6.14], [6.36, 3.38, 5.23], [9.77, 7.3, 1.75], [9.77, 3.93, 4.92], [9.24, 11.11, 6.63], [2.25, 2.72, 1.24], [10.96, 0.85, 4.88]], "Te": [[6.84, 9.67, 10.7], [3.96, 8.87, 7.6], [1.5, 4.51, 1.45], [9.52, 1.02, 11.11], [10.92, 8.46, 0.58], [7.64, 0.25, 2.41], [9.69, 4.76, 3.26], [1.09, 1.57, 2.25], [1.48, 9.51, 3.31], [3.84, 4.0, 7.74], [0.05, 3.14, 9.46], [9.18, 8.22, 3.43], [1.94, 1.33, 5.65], [4.24, 0.95, 9.43], [8.15, 9.59, 7.57], [6.74, 6.38, 9.09], [5.63, 4.88, 4.42], [7.03, 2.89, 9.5], [2.92, 9.91, 0.15], [5.77, 7.29, 1.68], [5.35, 0.49, 6.1], [0.76, 10.6, 8.4], [10.0, 5.9, 8.86], [9.46, 1.53, 5.76]]}}, "density": {"method": "The volume that VASP's r²SCAN+rVV10 gave after the learned potential's quench.", "known_error": "It was 4% from the measured density (root mean square) in 45 oxide glasses and dense films.", "g_per_cm3": 5.01}, "thermal_conductivity": {"method": "Calculated by the harmonic theory of Allen and Feldman, in r²SCAN+rVV10 without spin, by our plane-wave PAW DFT code. That relaxed the cell's atoms again at its volume, to 0.003 eV/Å, and found its force constants by perturbation theory, at 500 eV and Γ. They were interpolated to 4×4×4 wavevectors, with the long-ranged forces of the Born charges. A mode's diffusivity sums its couplings to the others by the heat flux, and we gave that sum's delta function a Gaussian's standard deviation of 1 meV, which is four spacings of the lower half of the modes. The modes have Bose–Einstein statistics, and the structure is frozen at every temperature. Anharmonicity, the long free paths of sound waves, any electrons' heat and a film's interfaces are left out.", "known_error": "It usually reads low, and it failed its check on films. For about 55 bulk oxide glasses at room temperature, it gave a median 0.8 of the measured value, and 0.65 to 1.1 for eight in ten. About a quarter of those were measured as diffusivities, which we multiplied by our own heat capacities. For 19 oxide and nitride films the median was 0.8 too, but that range was 0.5 to 1.6, and it predicted the changes between one laboratory's films no better than assuming none. In–Zn and In–Ga–Zn oxides read 0.45 to 0.75, and no oxide of Hf or Zr could be checked. Other temperatures are nearly unchecked, and the cold values can be much lower still, as Si₃N₄'s was at 100 K.", "cautions": ["Some of these results are doubtful; see the notes after them."], "at_300_k_w_per_m_k": 0.572, "along_x_y_and_z_at_300_k_w_per_m_k": [0.557, 0.574, 0.585], "by_temperature_w_per_m_k": {"100 K": 0.313, "150 K": 0.414, "200 K": 0.486, "250 K": 0.536, "300 K": 0.572, "400 K": 0.617, "500 K": 0.642, "600 K": 0.657}, "notes_on_the_results": {"cautions": ["In this cell, some interpolated modes away from Γ are imaginary, and are left out."]}}, "dielectric_response": {"method": "Perturbation theory in r²SCAN+rVV10 by our DFT code, on a shifted 2×2×2 mesh, with the ions' part from the harmonic modes at Γ. One soft mode can dominate that part in a cell.", "known_error": "These weren't themselves checked against measurements. In 356 oxide cells both constants were a median 2% above those of a method in VASP, whose static constant erred by about 25% against measured oxides. That one was 1.6 to 1.8 times too high for five of nine films with much La or Zr, and only 0.4 to 0.6 of the four highest measured constants, those of Nb₂O₅, SrTa₂O₆, LaLuO₃ and a bismuth borate.", "electronic_dielectric_constant": 4.21, "static_dielectric_constant": 22.2, "mean_born_charges_e": {"Li": 1.15, "Nb": 5.39, "O": -2.11, "Te": 4.18}}, "run_times": ["r²SCAN+rVV10 relaxation, perturbation theory with a field and Allen–Feldman sums in our DFT code (96 atoms): 747 s on 16 vCPUs (AMD EPYC)."]}